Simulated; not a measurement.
{"formula": "Zr3MoRh2", "space_group": "P4/mmm", "property": "orbital make-up of the electronic states", "method": {"name": "r²SCAN, with Löwdin's projections of the states", "program": "our DFT code", "known_error": "In our tests on 61 crystals, our DFT code and VASP agreed within 0.05 eV on a centre and 1 point on a share nine times in ten, but another choice of orbitals often changes a share by 10 to 60% of itself, and typically moves a centre by 0.1 eV, or by 0.3 for an early metal's d and 0.7 for a metal's p."}, "notes": ["Our DFT code projects the states on free atoms' orbitals, made orthogonal by Löwdin's method, and our own script averages over energy, so counts and shares are approximate.", "A shell's centre is the mean energy of the middle 80% of its filled states, over all its element's atoms, and its marks are the means around their 10% and 90% points. Its count includes its share of the bonds, so a formally empty shell has one too.", "Energies are from the Fermi level, and states are counted down to −12 eV, or −17 for Zr 4d and Mo 4d. A shell may have gaps between its marks, so its centre is a mean and needn't be a level. Weight in a distant band can pull a mark far out, and the centre too.", "Densities of states are of both spins, and are converged to about 5%, except beside narrow peaks and in dips. Those at the Fermi level are averaged over about 0.1 eV, so beside a steep edge they take in its tail.", "The rest of the states lies in shells that aren't named, such as most elements' outer s, or in no orbital, as between the atoms. Most metals' empty p shells aren't projected on, so their neighbours' counts and shares take in part of that weight."], "caution": "The crystal's structure or ground state is in some doubt; see the notes after the results.", "structure": {"cell": {"a": 3.317, "c": 9.787}, "sites": [["Zr", "1a", 0, 0, 0], ["Zr", "2g", 0, 0, 0.3352], ["Mo", "1d", 0.5, 0.5, 0.5], ["Rh", "2h", 0.5, 0.5, 0.1577]], "relaxed_in": "r²SCAN", "starting_structure": "a calculated one from the Alexandria database"}, "values": {"filled_shells": {"Zr 4d": {"electrons_per_atom": 2.9, "centre_eV": -2.45, "lower_mark_eV": -4.3, "upper_mark_eV": -0.6}, "Mo 4d": {"electrons_per_atom": 5.4, "centre_eV": -1.58, "lower_mark_eV": -3.2, "upper_mark_eV": -0.5}, "Rh 4d": {"electrons_per_atom": 8.3, "centre_eV": -3.1, "lower_mark_eV": -4.3, "upper_mark_eV": -1.5}}, "states_at_the_fermi_level_per_eV_per_atom": 0.63, "mean_states_per_eV_per_atom_in_ranges_from_the_fermi_level": {"−1.5 to 0 eV": 0.9, "−0.3 to 0 eV": 0.53, "0 to 0.3 eV": 0.62, "0 to 1.5 eV": 0.9}, "shares_at_the_fermi_level_percent": {"Zr 4d": 37, "Mo 4d": 27, "Rh 4d": 20, "the rest": 15}, "states_at_the_fermi_level_per_eV_per_atom_of_its_element": {"Zr 4d": 0.46, "Mo 4d": 1.02, "Rh 4d": 0.38}}, "ground_state": {"method": "r²SCAN", "program": "our DFT code", "energy_above_hull_meV_per_atom": 20, "magnetic_order": "none"}, "notes_on_the_results": {"notes": ["Within 1.5 eV of the Fermi level the density of states, per eV and atom and averaged over about 0.1 eV, is highest (1.20) at +1.35 eV. Within 1.5 eV of the Fermi level it is lowest (0.50) at −0.20 eV.", "The remaining notes are on the crystal's structure and ground state.", "Another structure of this formula, one built by analogy with a form of Hf₃MoRh₂, in space group P-3m1, lies 7 meV per atom below the crystal."]}, "run_times": {"this_property": ["Our DFT code, r²SCAN single point with density of states (6 atoms, 484 k-points, 2,800-point k-mesh for the density of states): 34 s on 4 vCPUs (AMD EPYC)."]}}